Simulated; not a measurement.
{"property": "XPS core-level shifts at a defect", "host": "monoclinic ZrO₂", "formula": "ZrO2", "space_group": "P2_1/c", "defect": "Mg on a site of Zr next to Ti on a site of Zr", "symbol": "Mg_Zr–Ti_Zr(-2)", "charge": -2, "series": ["Core-level shifts of Mg in monoclinic ZrO₂", "Core-level shifts of Ti in monoclinic ZrO₂", "Core-level shifts of the host's atoms around a guest on a site of Zr next to Ti on a site of Zr in monoclinic ZrO₂"], "method": "Every value is calculated by DFT, and not measured, in the plane-wave PAW program VASP 6.6.1. The cell has 144 sites, on a lattice from r²SCAN in our DFT code, with one mean-value k-point, a cutoff of 410 eV and the PAW files Mg_GW, O, Ti_sv and Zr_sv. The start is the lowest state of this charge in an earlier search of many sites, shapes and spins, in r²SCAN and HSE06. Its relaxation is in the meta-GGA r²SCAN, as a closed shell. That state's bonds, charges and core levels are used to choose at most three atoms, within 5.5 Å of the defect. On that structure, r²SCAN, the screened hybrid HSE06 and the GGA PBEsol give each one's binding energy as the difference of two total energies (ΔSCF), without and with a whole core hole. Its electron leaves the cell, the valence electrons relax, and the atoms and the other core electrons are held. The hole has no spin, and there is no spin–orbit coupling. Such an energy holds a constant of the PAW file, so only its shift is given, from a reference in the same supercell. Our own code aligns each cell with the perfect one by its far atoms' core levels, and takes out the potential of a charged defect's images, as Kumagai and Oba's point charges (Phys. Rev. B 89, 195205) in the crystal's calculated static permittivity. Bader charges are from critic2, with the smooth valence density summed in the whole density's basins, so they can differ from all-electron ones. The warm-ups start from neutral atoms' density, which in a charged cell draws a harmless warning from VASP's mixer (BRMIX).", "definitions": "A positive shift is to a higher binding energy. It's that between two peaks of one sample, with one Fermi level, in the limit of few defects. A defect that moves the Fermi level also moves all the peaks together, which isn't counted. A charged defect's own potential is counted, with no screening by free carriers or by a nearby defect of the other sign. The initial-state part is from the Kohn–Sham core level in the ground state, and the screening part is the rest, which is negative where the electrons screen the hole better than at the reference. The final state is the one that an SCF with a closed shell reached, and there are no satellites, widths or intensities. Few atoms lie beside a dilute defect, so a shift doesn't show that its peak could be seen. A small v is a vacancy.", "lab_check": "This method missed its lab check, whose mark was a mean miss of 25%. On 36 shifts of a host's atom with one or two known bonds changed, r²SCAN's mean miss was 0.63 eV, or 56% of the measured shifts' mean size (59% in HSE06 and 52% in PBEsol). Of the 34 that were measured at 0.3 eV or more, it gave 33 the right sign and 1 almost no shift, but it gave the smaller shift of Si–H in silicon the wrong sign. All are lines of O, C, Si, Ge or As, so no metal's line was checked, and none was measured at a lone defect in a bulk crystal. They are of the same bond at a surface, at an interface or in a film, where its strain, screening and charge differ. Our shift was too large in 13 of the 14 where our defect was charged (mostly O–H), and too small in 15 of the 22 where it was neutral. On 6 shifts between two forms of a guest, mostly in heavily doped or implanted samples, r²SCAN's mean miss was 2.55 eV (89%), with every sign right. Most of that miss is from two shifts in SiO₂ between forms of opposite charge, which it made about 2.5 times too large.", "known_error": "In our tests in r²SCAN, a cell about twice as large moved 35 shifts at 16 charged defects by a mean 0.02 eV (1.5% of their mean size) and at most 0.08, and 12 shifts at 6 neutral ones by a mean 0.04 eV (6%) and at most 0.15, at a deep defect in silicon. A cutoff of 600 eV with harder PAW files for the light elements moved 20 shifts by a mean 0.01 eV (0.7%). Like atoms' core levels in the perfect cells differ by up to 0.04 eV, and mostly by under 0.01, so a shift of under 0.1 eV means little. Searching 61 defects again, with three times the random moves, found a lower state at 7 of their 183 stable charges (4%).", "notes": ["In our test on one pair of gas molecules, the frozen core of this PAW file for Mg made the Mg 2p shift 13% larger than all-electron ΔSCF's in PySCF."], "lines": [{"line": "Mg 2p", "atom": "Mg1", "which": "the defect's own Mg", "neighbours_in_r²SCAN": "7 O at 2.08 to 2.53 Å", "Bader_charge_in_r²SCAN_e": 1.71, "against": "the line of Mg_Zr(-2) in the same crystal", "shift_eV": {"r²SCAN": 0.16, "HSE06": 0.17, "PBEsol": 0.15}, "agreement_between_methods": "The three methods agree on the sign. They span 0.02 eV, or 13% of their mean size.", "parts_in_r²SCAN_eV": {"initial_state": 0.16, "screening": 0.0}, "alignment_and_images_included_in_r²SCAN_eV": -0.03, "reference_sites_in_r²SCAN": [{"neighbours": "7 O at 2.02 to 2.52 Å", "Bader_charge_e": 1.71}]}, {"line": "Ti 2p", "atom": "Ti2", "which": "the defect's own Ti", "neighbours_in_r²SCAN": "7 O at 1.80 to 2.39 Å", "Bader_charge_in_r²SCAN_e": 2.28, "against": "the line of Ti_Zr(0) in the same crystal", "shift_eV": {"r²SCAN": -0.55, "HSE06": -0.59, "PBEsol": -0.52}, "agreement_between_methods": "The three methods agree on the sign. They span 0.07 eV, or 13% of their mean size.", "parts_in_r²SCAN_eV": {"initial_state": -0.67, "screening": 0.12}, "alignment_and_images_included_in_r²SCAN_eV": -0.4, "reference_sites_in_r²SCAN": [{"neighbours": "7 O at 1.88 to 2.33 Å", "Bader_charge_e": 2.31}]}, {"line": "O 1s", "atom": "O3", "which": "the O whose bonds the defect changes most, or one of several such, which is on or near a site of its own, 1.8 Å from the nearest part of the defect", "neighbours_in_r²SCAN": "1 Ti at 1.80 Å, 1 Mg at 2.10 Å and 1 Zr at 2.17 Å", "Bader_charge_in_r²SCAN_e": -1.2, "against": "the line of O on the same kind of site in the perfect crystal", "shift_eV": {"r²SCAN": -0.38, "HSE06": -0.39, "PBEsol": -0.39}, "shift_from_the_mean_line_of_all_its_sites_eV": {"r²SCAN": -0.61, "HSE06": -0.64, "PBEsol": -0.61}, "agreement_between_methods": "The three methods agree on the sign. They span 0.01 eV, or 3% of their mean size.", "parts_in_r²SCAN_eV": {"initial_state": -0.18, "screening": -0.2}, "alignment_and_images_included_in_r²SCAN_eV": -0.46, "reference_sites_in_r²SCAN": [{"share": 0.5, "neighbours": "4 Zr at 2.15 to 2.27 Å", "Bader_charge_e": -1.36, "shift_from_the_mean_eV": 0.22}, {"is_this_atom's": true, "share": 0.5, "neighbours": "3 Zr at 2.05 to 2.16 Å", "Bader_charge_e": -1.3, "shift_from_the_mean_eV": -0.22}]}], "structure_in_r²SCAN": {"shape": "One Mg lies on a 7-fold site of Zr, with 7 O at 2.08 to 2.53 Å. One Ti lies on a 7-fold site of Zr, with 7 O at 1.80 to 2.39 Å. Those two atoms are 3.72 Å apart.", "largest_force_eV_per_Å": 0.04, "triplet_above_the_closed_shell_at_this_structure_and_k_point_eV": 3.83, "nearest_and_most_shifted_atoms": {"columns": "atom, x, y and z (Å from the defect's middle), Bader charge (e), and initial-state shift (eV; Mg 2p, O 1s, Ti 2p and Zr 3d) from its own site in the perfect crystal, or for one of the defect's own atoms from its reference", "rows": ["Mg1 1.368 -1.238 -0.249 +1.71 +0.16", "Ti2 -1.368 1.238 0.249 +2.28 -0.67", "O3 -0.373 -0.075 -0.467 -1.20 -0.18", "O4 0.171 2.389 0.527 -1.25 -0.14", "O5 -0.736 0.658 2.093 -1.26 -0.14", "O6 0.264 -2.804 0.563 -1.33 -0.82", "O7 0.635 -1.974 -2.087 -1.32 -0.71", "O8 -2.105 2.683 -1.105 -1.33 -0.35", "O9 -2.983 0.224 1.171 -1.34 -0.33", "O10 2.109 0.157 1.235 -1.38 -0.72", "O11 2.557 0.276 -1.423 -1.36 -0.57", "O12 3.041 -2.438 -1.193 -1.38 -0.78", "O13 -2.674 0.191 -1.444 -1.33 -0.55", "O14 -2.582 2.886 1.484 -1.34 -0.44", "O15 2.678 -2.453 1.544 -1.35 -0.78", "Zr16 -1.035 -0.873 -2.379 +2.65 -0.41", "Zr17 1.022 -3.453 2.405 +2.65 -0.44"]}, "references": {"Mg_Zr(-2)": "One Mg lies on a 7-fold site of Zr, with 7 O at 2.02 to 2.52 Å.", "Ti_Zr(0)": "One Ti lies on a 7-fold site of Zr, with 7 O at 1.88 to 2.33 Å."}, "primitive_cell_Å": ["5.1534 0.0000 -0.0098", "0.0000 5.2249 0.0000", "-0.8617 0.0000 5.2606"], "supercell_matrix": [[-1, -2, -1], [1, -2, 1], [-2, 1, 1]], "nearest_image_Å": 12.5}, "run_times": ["r²SCAN relaxation in VASP, with core levels and a triplet's single point, 3 runs (144 atoms): 619 to 1,999 s each on 16 vCPUs (AMD EPYC).", "r²SCAN relaxation of the perfect cell in VASP, with core levels and Bader charges (144 atoms): 405 s on 16 vCPUs (AMD EPYC).", "r²SCAN single point in VASP, and its Bader charges in critic2, 4 runs (144 atoms): 195 to 312 s each on 16 vCPUs (AMD EPYC, Intel Xeon).", "r²SCAN single points without a core hole and with each, in VASP, from a semilocal warm-up, 4 runs (144 atoms): 358 to 1,435 s each on 16 vCPUs (AMD EPYC).", "HSE06 single point without a core hole, in VASP, from a semilocal warm-up, 4 runs (144 atoms): 667 to 1,351 s each on 16 vCPUs (AMD EPYC, Intel Xeon).", "HSE06 single point with a core hole, in VASP, from a semilocal warm-up, 7 runs (144 atoms): 1,080 to 10,982 s each on 16 vCPUs (AMD EPYC, Intel Xeon).", "PBEsol single points without a core hole and with each, in VASP, from a semilocal warm-up, 4 runs (144 atoms): 213 to 713 s each on 16 vCPUs (AMD EPYC, Intel Xeon).", "PBEsol single point without a core hole, in VASP, from a semilocal warm-up (144 atoms): 140 s on 16 vCPUs (AMD EPYC)."]}